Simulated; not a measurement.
{"formula": "MgF2", "space_group": "Pbcn", "property": "orbital make-up of the electronic states", "method": {"name": "r²SCAN, with Löwdin's projections of the states", "program": "our DFT code", "known_error": "In our tests on 61 crystals, our DFT code and VASP agreed within 0.05 eV on a centre and 1 point on a share nine times in ten, but another choice of orbitals often changes a share by 10 to 60% of itself, and typically moves a centre by 0.1 eV, or by 0.3 for an early metal's d and 0.7 for a metal's p."}, "notes": ["Our DFT code projects the states on free atoms' orbitals, made orthogonal by Löwdin's method, and our own script averages over energy, so counts and shares are approximate.", "A shell's centre is the mean energy of the middle 80% of its filled states, over all its element's atoms, and its marks are the means around their 10% and 90% points. Its count includes its share of the bonds, so a formally empty shell has one too.", "What a shell has below the lowest energy that is counted, as in the 2s bands of N, O and F, is left out, so its count can be short.", "Energies are from the valence-band top, and states are counted down to −12 eV. A shell may have gaps between its marks, so its centre is a mean and needn't be a level. Weight in a distant band can pull a mark far out, and the centre too.", "The shares of the highest filled and the lowest empty state are means over any states that are degenerate with them. Those within 0.3 eV can differ, since a flatter band nearby can outweigh that state.", "The remaining notes are on the crystal's structure and ground state.", "The gap of a halide in r²SCAN is typically 25 to 35% too narrow, by our tests."], "caution": "Some of these results are doubtful; see the notes after them.", "values": {"filled_shells": {"F 2p": {"electrons_per_atom": 5.8, "centre_eV": -1.42, "lower_mark_eV": -2.9, "upper_mark_eV": -0.3}}, "shares_within_0.3_eV_of_the_valence_band_top_percent": {"F 2p": 100}, "shares_within_0.3_eV_of_the_conduction_band_bottom_percent": {"F 2p": 1, "the rest": 99}, "shares_of_the_highest_filled_state_percent": {"F 2p": 100}, "shares_of_the_lowest_empty_state_percent": {"the rest": 100}}, "structure": {"cell": {"a": 4.582, "b": 5.554, "c": 5.045}, "sites": [["Mg", "4c", 0, 0.1565, 0.25], ["F", "8d", 0.2297, 0.1151, 0.5822]], "relaxed_in": "r²SCAN", "starting_structure": "a calculated one from the Materials Cloud three-dimensional crystals database, as copied in the data set Massive Atomic Diversity"}, "ground_state": {"method": "r²SCAN", "program": "our DFT code", "energy_above_hull_meV_per_atom": 7, "magnetic_order": "none"}, "notes_on_the_results": {"notes": ["The rest of the states lies in shells that aren't named, such as most elements' outer s, or in no orbital, as between the atoms. At the conduction-band bottom it is so large that the named shells are a poor description. Most metals' empty p shells aren't projected on, so their neighbours' counts and shares take in part of that weight.", "The remaining notes are on the crystal's structure and ground state.", "The crystal lies 7 meV per atom above another structure of this formula, one from the Materials Project in space group P4_2/mnm."]}, "run_times": {"this_property": ["Our DFT code, r²SCAN single point with density of states (12 atoms, 150 k-points, 1,320-point k-mesh for the density of states): 8 s on 16 vCPUs (AMD EPYC)."]}}